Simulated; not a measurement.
{"formula": "Na2Sr3US6", "space_group": "C2/m", "property": "band gap", "method": {"name": "HSE06, without phonons or spin–orbit coupling", "program": "dft", "known_error": "We have no test on such magnets, and in our tests on four magnetic dioxides of actinides HSE06 missed the measured gap by 0.3 eV on average."}, "notes": ["Whether the gap is direct is judged in the zone of the magnetic cell, which is twice as large as the crystal's primitive cell and folds its bands.", "Spin–orbit coupling, which is left out, splits a partly filled f shell, and may change this gap markedly.", "The remaining notes are on the crystal's structure and ground state.", "A partly filled 5f shell has several states in r²SCAN, and a calculation can end in one that is up to 0.1 eV per atom above the lowest, with another gap and another ranking of the magnetic orders.", "The ground state's moments on uranium are the spins alone, without the orbital moments that spin–orbit coupling brings. The real moments on uranium, and their order, may be quite different, or they may vanish.", "r²SCAN puts the filled 5f levels of uranium too high and the empty ones too low, so the real gap may be much wider than r²SCAN's.", "r²SCAN+rVV10 can choose the wrong magnetic order, or give one to a crystal that really has none."], "values": {"band_gap_eV": 2.83, "gap_type": "indirect", "least_direct_gap_eV": 2.89, "band_gap_with_spin_orbit_eV": null}, "structure": {"cell": {"a": 7.182, "b": 12.431, "c": 7.118, "beta": 109.43}, "sites": [["Na", "4g", 0, 0.1657, 0], ["Sr", "2c", 0, 0, 0.5], ["Sr", "4h", 0, 0.3275, 0.5], ["U", "2b", 0, 0.5, 0], ["S", "4i", 0.2683, 0, 0.2363], ["S", "8j", 0.2367, 0.3428, 0.2368]], "relaxed_in": "r²SCAN+rVV10", "starting_structure": "a calculated one from the Alexandria database"}, "ground_state": {"method": "r²SCAN+rVV10", "program": "dft", "energy_above_hull_meV_per_atom": 31, "band_gap_eV": 0.94, "band_gap_with_spin_orbit_eV": 0.86, "magnetic_order": "antiferromagnetic"}, "notes_on_the_results": {"notes": ["HSE06 with spin–orbit coupling isn't set up here for magnets. The change that the coupling makes in r²SCAN+rVV10 would leave a gap of 2.74 eV, but what it does to this partly filled shell there needn't hold in HSE06."]}, "run_times": {"this_property": ["HSE06 single point with band energies, 2 runs (24 atoms, 12 k-points, bands at 6 k-points, spin-polarised): 12 to 37 min each on 32 vCPUs (Intel Xeon).", "PBEsol+U single point, with its SCF unconverged (24 atoms, 4 k-points, spin-polarised): 86 s on 4 vCPUs (Intel Xeon).", "PBEsol+U single point, 2 runs (24 atoms, 4 k-points, spin-polarised): 33 s to 5.5 min each on 4 vCPUs (Intel Xeon).", "PBEsol+U search for the lowest filling of the orbitals (24 atoms, 4 k-points, spin-polarised, light settings): 8.9 min on 4 vCPUs (Intel Xeon).", "Together these used 27 vCPU-hours."]}}